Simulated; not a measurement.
{"formula": "Tl2SrFeCl6", "space_group": "P2_1/c", "property": "relaxed structure and formation energy", "method": {"name": "r²SCAN+U+rVV10 (U = 2.5 eV on Fe)", "program": "our DFT code", "known_error": "On oxides and halides with a U in our tests, it missed measured formation enthalpies by 0.03 eV per atom and volumes by 2% on average. Its competing phases and elements may have used any of our builds. Put on one zero, their energies agreed within 0.13 meV per atom in nine of ten, but about one magnetic run in fifty ended in another state."}, "notes": ["A learned potential took the relaxation's first steps, and DFT finished it. No distortion of lower symmetry was looked for, except any that an order of spins or orbitals brings, so the crystal may be unstable against one.", "The values with spin–orbit coupling rest on a further run, with no atom moved and the spins started along c. All the others leave it out. In our tests on six compounds, our DFT code and VASP differed by 0.01 eV per atom on average in the coupling's effect on the formation energy.", "The hull is built from a list of measured and predicted phases of these elements, in the same method. Most of those were relaxed by a learned potential and then loosely by DFT, which in a few left the potential's cell as it was.", "The energies of the metals with a U, and of O₂, F₂ and Cl₂, each have a shift that is fitted to measured formation enthalpies.", "A label such as Cl1 counts that element's sites, in the structure's order.", "Our list of phases has no other structure of this formula, so none was compared.", "Its gap is called direct or indirect in the zone of the magnetic cell, which is twice as large as the crystal's primitive cell and folds its bands.", "In our tests on five chlorides and bromides, the gap in r²SCAN with a U was up to 1.5 eV too narrow.", "r²SCAN+U+rVV10 can choose the wrong magnetic order, or give one to a crystal that really has none."], "caution": "Some of these results are doubtful; see the notes after them.", "structure": {"cell": {"a": 7.06, "b": 7.478, "c": 12.612, "beta": 124.29}, "sites": [["Tl", "4e", 0.2691, 0.0681, 0.749], ["Sr", "2a", 0, 0, 0], ["Fe", "2d", 0.5, 0, 0.5], ["Cl", "4e", 0.1824, 0.0151, 0.2661], ["Cl", "4e", 0.2452, 0.678, 0.0383], ["Cl", "4e", 0.3685, 0.2167, 0.0395]], "relaxed_in": "r²SCAN+U+rVV10 (U = 2.5 eV on Fe)", "before_relaxation": {"source": "a calculated one from the Alexandria database", "space_group": "P2_1/c", "cell": {"a": 7.313, "b": 7.513, "c": 12.743, "beta": 124.64}, "sites": [["Tl", "4e", 0.269, 0.0589, 0.7527], ["Sr", "2a", 0, 0, 0], ["Fe", "2d", 0.5, 0, 0.5], ["Cl", "4e", 0.1872, 0.0161, 0.2695], ["Cl", "4e", 0.2645, 0.687, 0.0412], ["Cl", "4e", 0.3588, 0.2238, 0.0425]]}}, "values": {"formation_energy_eV_per_atom": -1.662, "energy_above_hull_meV_per_atom": 45, "band_gap_eV": 3.15, "gap_is_direct": true, "least_direct_gap_eV": 3.15, "density_g_per_cm3": 4.62, "volume_Å3_per_atom": 27.51, "magnetic_order": "antiferromagnetic", "kind_of_order_is_decided_in_this_method": false, "net_moment_μB_per_formula_unit": 0.0, "formation_energy_with_spin_orbit_eV_per_atom": -1.625, "band_gap_with_spin_orbit_eV": 3.13, "dimensions_of_bonding": 3, "is_polar": false, "nearest_neighbours_Å": {"Fe–Cl": 2.47, "Sr–Cl": 2.84, "Tl–Cl": 3.15}, "neighbours": {"Tl": "8 Cl at 3.15 to 3.50 Å [1 more Cl at 4.03 Å]", "Sr": "6 Cl (4 at 2.84 and 2 at 2.86 Å) [SrCl₆ octahedron]", "Fe": "6 Cl (2 at 2.47, 2 at 2.49 and 2 at 2.51 Å) [FeCl₆ octahedron]", "Cl1": "1 Fe at 2.51 Å, 1 Sr at 2.84 Å and 2 Tl at 3.15 and 3.21 Å", "Cl2": "1 Fe at 2.49 Å, 1 Sr at 2.84 Å and 3 Tl (1 at 3.16 and 2 at 3.49 Å)", "Cl3": "1 Fe at 2.47 Å, 1 Sr at 2.86 Å and 3 Tl (1 at 3.24, 1 at 3.48 and 1 at 3.50 Å)"}, "lowest_mixture_of_other_formulas": [{"formula": "TlFeCl3", "space_group": "Pnma", "share_of_atoms": 0.5, "formation_energy_eV_per_atom": -1.23, "structure_is_by_analogy": true}, {"formula": "TlSr2Cl5", "space_group": "P2_1/c", "share_of_atoms": 0.4, "formation_energy_eV_per_atom": -2.442, "structure_is_from": "the Materials Project"}, {"formula": "TlCl", "space_group": "Pm-3m", "share_of_atoms": 0.1, "formation_energy_eV_per_atom": -1.158, "structure_is_from": "the Materials Project"}], "energy_above_that_mixture_meV_per_atom": 45}, "notes_on_the_results": {"notes": ["Through its 8 Cl, Tl shares faces with 1 Sr and 1 Fe, edges with 4 Tl, 2 Sr and 2 Fe, and corners with 6 Tl, 1 Sr and 1 Fe. Through its 6 Cl, Sr shares faces with 2 Tl, edges with 4 Tl, and corners with 2 Tl and 6 Fe. Through its 6 Cl, Fe shares faces with 2 Tl, edges with 4 Tl, and corners with 2 Tl and 6 Sr.", "The formation energy is relative to hcp Tl, fcc Sr (ferromagnetic in r²SCAN+rVV10, unlike the real metal; the moments lower that metal by about 8 meV per Sr atom), Fe's fitted energy and Cl₂'s fitted energy.", "The magnetic order is undecided, since the lowest states are too close to rank with confidence. The spins lie 7.1 Å or more apart and hardly couple, so they would be paramagnetic at all but the lowest temperatures.", "The gap depends on the order: in r²SCAN+U+rVV10 and on the same k-points, another state, with a net moment of 4.0 μB per formula unit, has a gap that is 0.11 eV narrower.", "Occupations of the d shells' natural orbitals, out of 1 for each spin, with U = 2.5 eV on Fe: Fe, majority 1.00 × 5 and minority 0.99, 0.12, 0.09, 0.03 × 2.", "The electrons with a U may settle in several states, and this is the lowest that a search found in this cell."]}, "run_times": {"relaxation_and_ground_state": ["The learned potential PET-OMat, first guess at the structure, which DFT may not use (20 atoms): 13 s on 4 vCPUs (Intel Xeon).", "Our DFT code, r²SCAN+U+rVV10 single point, 16 runs (spin-polarised): from 29 s (20 atoms, 24 k-points, light settings) to 73 s (40 atoms, 12 k-points, light settings) on 16 vCPUs (Intel Xeon), summing to 12 min.", "Our DFT code, r²SCAN+U+rVV10 single point (20 atoms, 24 k-points, light settings): 8 s on 4 vCPUs (AMD EPYC).", "Our DFT code, r²SCAN+U+rVV10 search for the lowest filling of the orbitals, 2 runs (spin-polarised, light settings): 2.3 min (20 atoms, 4 k-points) and 6.4 min (40 atoms, 2 k-points) on 4 vCPUs (AMD EPYC).", "Our DFT code, r²SCAN+U+rVV10 relaxation, 4 runs (spin-polarised): from 1.8 min (20 atoms, 72 k-points, 2 steps) to 4.9 min (20 atoms, 24 k-points, 19 steps) on 16 vCPUs (Intel Xeon), summing to 13 min.", "Our DFT code, r²SCAN+U+rVV10 single point with band energies, 3 runs (40 atoms, spin-polarised): from 21 s (9 k-points, bands at 11 k-points) to 73 s (36 k-points, bands at 56 k-points) on 16 vCPUs (AMD EPYC), summing to 2.0 min.", "Our DFT code, r²SCAN+U+rVV10+SOC single point with band energies (40 atoms, 9 k-points, bands at 11 k-points): 2.6 min on 16 vCPUs (Intel Xeon).", "Together these used 8.7 vCPU-hours."]}}